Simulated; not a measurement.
{"formula": "AgSnF5", "space_group": "C2/c", "property": "Seebeck coefficient against doping and temperature", "of": {"carriers": "electrons"}, "method": {"name": "Boltzmann equation at a constant relaxation time, on HSE06's bands with spin–orbit coupling, as our own script fitted them to its levels and r²SCAN's", "program": "The DFT code and BoltzTraP2 26.3.1", "known_error": "In our only tests with gaps over 1 eV in r²SCAN, on three oxides and TiCoSb, whose gaps reach 2.2 eV, it fell short of all 14 measured coefficients, typically by a third."}, "notes": ["BoltzTraP2 interpolated the bands from 127 k-points that symmetry leaves distinct, and misses further points near the edges by about 1 meV.", "Each mass is that of one parabolic band with as many electrons and the same conductivity or Seebeck coefficient.", "The values without an axis are for grains of all orientations side by side. In so low a symmetry the axes are the conductivity's principal ones, which are found anew at each doping and temperature.", "While one sign of carrier conducts, the coefficient depends on how the relaxation time changes with energy, and not on its length. The second set of values has scattering in proportion to the density of states, which in doped crystals missed measurements by more, nearly always falling short, and sometimes had the wrong sign.", "The highest power factor is sought among the dopings of 10¹⁷ to 10²¹ per cm³ that give the coefficient the carriers' own sign, and leave the Fermi level within 0.5 eV of the gap.", "Doping only moves the Fermi level in the static crystal's bands, which is crude at 10²¹ per cm³. Phonon drag and polarons are left out, and whether the crystal can be so doped or so heated isn't calculated.", "The remaining notes are on the crystal's structure and ground state.", "r²SCAN puts Cu's and Ag's filled d levels too high, so such a compound's gap is typically 1 to 2 eV too narrow, and can close."], "caution": "Some of these results are doubtful; see the notes after them.", "values": {"net_doping_per_cm3": [1e+18, 1e+19, 1e+20, 1e+21], "seebeck_coefficient_microvolt_per_K": {"300 K": [-412, -221, -73, null], "600 K": [-502, -307, -130, null], "900 K": [-555, -358, -172, null]}, "seebeck_coefficient_with_scattering_by_density_of_states_microvolt_per_K": {"300 K": [-363, -178, -50, null], "600 K": [-455, -261, -96, null], "900 K": [-508, -312, -132, null]}, "seebeck_coefficient_by_axis_microvolt_per_K": {"best conducting": {"300 K": [-412, -221, -74, null], "600 K": [-503, -308, -131, null], "900 K": [-556, -360, -174, null]}, "second": {"300 K": [-412, -221, -73, null], "600 K": [-502, -306, -130, null], "900 K": [-555, -358, -172, null]}, "third": {"300 K": [-412, -220, -72, null], "600 K": [-502, -306, -129, null], "900 K": [-554, -357, -171, null]}}, "conductivity_over_relaxation_time_1e18_per_ohm_m_s": {"300 K": [0.052, 0.52, 5.1, null], "600 K": [0.052, 0.51, 5.1, null], "900 K": [0.051, 0.51, 5.0, null]}, "conductivity_over_relaxation_time_by_axis_1e18_per_ohm_m_s": {"best conducting": {"300 K": [0.054, 0.53, 5.3, null], "600 K": [0.053, 0.53, 5.2, null], "900 K": [0.052, 0.52, 5.2, null]}, "second": {"300 K": [0.053, 0.52, 5.1, null], "600 K": [0.052, 0.52, 5.1, null], "900 K": [0.051, 0.51, 5.0, null]}, "third": {"300 K": [0.051, 0.51, 4.9, null], "600 K": [0.05, 0.5, 4.9, null], "900 K": [0.049, 0.49, 4.8, null]}}, "fermi_level_above_the_conduction_band_bottom_eV": {"300 K": [-0.06, 0.01, 0.14, null], "600 K": [-0.17, -0.05, 0.13, null], "900 K": [-0.31, -0.12, 0.1, null]}, "conductivity_mass_in_electron_masses": {"300 K": [0.54, 0.54, 0.55, null], "600 K": [0.55, 0.55, 0.56, null], "900 K": [0.55, 0.56, 0.56, null]}, "seebeck_mass_in_electron_masses": {"300 K": [0.53, 0.53, 0.54, null], "600 K": [0.54, 0.54, 0.54, null], "900 K": [0.54, 0.54, 0.54, null]}, "highest_power_factor_over_relaxation_time_1e10_W_per_m_K2_s": {"300 K": 3.1, "600 K": 8.6, "900 K": 15}, "doping_at_that_power_factor_per_cm3": {"300 K": 4e+19, "600 K": 1e+20, "900 K": 2e+20}, "seebeck_coefficient_at_that_power_factor_microvolt_per_K": {"300 K": -129, "600 K": -133, "900 K": -135}, "gap_of_these_bands_eV": 3.19}, "structure": {"cell": {"a": 9.198, "b": 6.723, "c": 8.168, "beta": 113.83}, "sites": [["Ag", "4e", 0, 0.4852, 0.25], ["Sn", "4a", 0, 0, 0], ["F", "4e", 0, 0.0305, 0.25], ["F", "8f", 0.0453, 0.2842, 1.003], ["F", "8f", 0.2248, 0.0605, 0.6089]], "relaxed_in": "r²SCAN", "starting_structure": "a calculated one from the Alexandria database"}, "ground_state": {"method": "r²SCAN", "program": "dft", "energy_above_hull_meV_per_atom": 2, "magnetic_order": "none"}, "notes_on_the_results": {"notes": ["The bands are r²SCAN's, corrected by a fit to HSE06's own levels at 38 k-points. Near the edges the fit misses a point that is left out of it by about 1 meV, on average.", "The bands have a gap of 3.19 eV, against a gap of 1.76 eV in r²SCAN with spin–orbit coupling.", "Within 0.3 eV of their bottom, the conduction bands have minima at Γ (one valley).", "A null Seebeck coefficient at one doping is where the Fermi level would lie over 0.5 eV beyond the gap, which wasn't calculated."]}, "run_times": {"this_property": ["r²SCAN+SOC single point with band energies, 5 runs (14 atoms, 48 k-points): from 6 s (bands at 14 k-points) to 27 s (bands at 76 k-points) on 16 vCPUs, summing to 71 s.", "Gaussian-process model of a hybrid's correction to the bands, 3 runs: 1 s each on 4 vCPUs (AMD EPYC), summing to 3 s.", "HSE06+SOC single point with band energies, 2 runs (14 atoms, 18 k-points, light settings): 1.8 min (bands at 12 k-points) and 2.3 min (bands at 18 k-points) on 16 vCPUs (Intel Xeon).", "BoltzTraP2, band interpolation and Boltzmann transport (14 atoms, 11 bands, 127 irreducible k-points): 5 s on 4 vCPUs (AMD EPYC).", "BoltzTraP2, band interpolation and search for valleys (14 atoms, 11 bands, 127 irreducible k-points): 2 s on 4 vCPUs (AMD EPYC).", "Together these used 85 vCPU-minutes."]}}